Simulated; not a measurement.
{"formula": "Sr6PtN", "space_group": "C2/m", "property": "orbital make-up of the electronic states", "method": {"name": "r²SCAN+rVV10, with Löwdin's projections of the states", "program": "our DFT code", "known_error": "In our tests on 61 crystals, our DFT code and VASP agreed within 0.05 eV on a centre and 1 point on a share nine times in ten, but another choice of orbitals often changes a share by 10 to 60% of itself, and typically moves a centre by 0.1 eV, or by 0.3 for an early metal's d and 0.7 for a metal's p."}, "notes": ["Our DFT code projects the states on free atoms' orbitals, made orthogonal by Löwdin's method, and our own script averages over energy, so counts and shares are approximate.", "A shell's centre is the mean energy of the middle 80% of its filled states, over all its element's atoms, and its marks are the means around their 10% and 90% points. Its count includes its share of the bonds, so a formally empty shell has one too.", "What a shell has below the lowest energy that is counted, as in the 2s bands of N, O and F, is left out, so its count can be short.", "Energies are from the Fermi level, and states are counted down to −12 eV. A shell may have gaps between its marks, so its centre is a mean and needn't be a level. Weight in a distant band can pull a mark far out, and the centre too.", "Densities of states are of both spins, and are converged to about 5%, except beside narrow peaks and in dips. Those at the Fermi level are averaged over about 0.1 eV, so beside a steep edge they take in its tail.", "The rest of the states lies in shells that aren't named, such as most elements' outer s, or in no orbital, as between the atoms. Most metals' empty p shells aren't projected on, so their neighbours' counts and shares take in part of that weight.", "The empty d shell of Sr is projected on for the shares, and not for the counts.", "The d shell of Sr is wide enough to take in part of the neighbours' states, so its weight at the Fermi level can be too high.", "These states are calculated without spin–orbit coupling, which would split Pt 5d."], "caution": "The crystal's structure or ground state is in some doubt; see the notes after the results.", "values": {"filled_shells": {"Pt 5d": {"electrons_per_atom": 9.6, "centre_eV": -3.01, "lower_mark_eV": -3.1, "upper_mark_eV": -2.8}, "N 2p": {"electrons_per_atom": 4.9, "centre_eV": -2.11, "lower_mark_eV": -2.5, "upper_mark_eV": -1.1}}, "states_at_the_fermi_level_per_eV_per_atom": 0.63, "mean_states_per_eV_per_atom_in_ranges_from_the_fermi_level": {"−1.5 to 0 eV": 0.5, "−0.3 to 0 eV": 0.62, "0 to 0.3 eV": 0.6, "0 to 1.5 eV": 0.86}, "shares_at_the_fermi_level_percent": {"Sr 4d": 72, "N 2p": 4, "Pt 5d": 1, "the rest": 23}, "states_at_the_fermi_level_per_eV_per_atom_of_its_element": {"Sr 4d": 0.61, "Pt 5d": 0.04, "N 2p": 0.23}}, "structure": {"cell": {"a": 7.153, "b": 12.642, "c": 7.029, "beta": 107.44}, "sites": [["Sr", "4i", 0.2595, 0, 0.7203], ["Sr", "8j", 0.2163, 0.3539, 0.7365], ["Pt", "2a", 0, 0, 0], ["N", "2d", 0, 0.5, 0.5]], "relaxed_in": "r²SCAN+rVV10", "starting_structure": "a calculated one from the Alexandria database"}, "ground_state": {"method": "r²SCAN+rVV10", "program": "our DFT code", "energy_above_hull_meV_per_atom": 71, "magnetic_order": "ferromagnetic", "kind_of_order_is_decided_in_this_method": false}, "notes_on_the_results": {"notes": ["Within 1.5 eV of the Fermi level the density of states, per eV and atom and averaged over about 0.1 eV, is highest (1.35) at the upper end of that range. Within 1.5 eV of the Fermi level it is lowest (0.29) at −1.20 eV.", "The remaining notes are on the crystal's structure and ground state.", "The magnetic order is undecided, since no order with opposed spins was tried. DFT often gives a metal weak moments that the real one lacks, so this one's may not be real."]}, "run_times": {"this_property": ["Our DFT code, r²SCAN+rVV10 single point with density of states, 2 runs (8 atoms, 6×6×6 k-mesh, 1,210-point k-mesh for the density of states, spin-polarised): 2.6 to 5.5 min each on 16 vCPUs.", "Of these, the runs added for the analysis of the shells (methods run: r²SCAN+rVV10) used 88 vCPU-minutes.", "Of these, the runs added for the analysis of the Fermi level (methods run: r²SCAN+rVV10) used 42 vCPU-minutes.", "A calculation may also rest on runs that weren't added for it."]}}